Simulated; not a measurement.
{"formula": "La3Cu4Ag2", "space_group": "C2/m", "property": "relaxed structure and formation energy", "method": {"name": "r²SCAN", "program": "dft", "known_error": "On alloys and other crystals with few anions or none in our tests, it missed measured formation enthalpies by 0.05 eV per atom and volumes by 1.5% on average. Its competing phases and elements may have used any of our builds. Put on one zero, their energies agreed within 0.13 meV per atom in nine of ten, but about one magnetic run in fifty ended in another state."}, "notes": ["The hull is built from a list of measured and predicted phases of these elements, in the same method. Most of those were relaxed by a learned potential and then loosely by DFT, which in a few left the potential's cell as it was.", "In our tests the cohesive energies of 22 transition metals missed by 0.4 eV per atom on average, and a compound carries its elements' errors in proportion.", "The states at the Fermi level are averaged over about 0.1 eV.", "A label such as La1 counts that element's sites, in the structure's order.", "The formation energy is relative to double hcp La, fcc Cu and fcc Ag.", "Our list of phases has no other structure of this formula, so none was compared."], "structure": {"cell": {"a": 10.989, "b": 4.436, "c": 8.64, "beta": 109.17}, "sites": [["La", "2a", 0, 0, 0], ["La", "4i", 0.3398, 0, 0.326], ["Cu", "4i", 0.0577, 0, 0.4002], ["Cu", "4i", 0.272, 0, 0.9509], ["Ag", "4i", 0.3793, 0, 0.7179]], "relaxed_in": "r²SCAN", "before_relaxation": {"source": "a calculated one from the Alexandria database", "space_group": "C2/m", "cell": {"a": 10.983, "b": 4.52, "c": 8.626, "beta": 109.31}, "sites": [["La", "2a", 0, 0, 0], ["La", "4i", 0.3398, 0, 0.3256], ["Cu", "4i", 0.0586, 0, 0.3993], ["Cu", "4i", 0.2708, 0, 0.951], ["Ag", "4i", 0.3789, 0, 0.7173]]}}, "values": {"formation_energy_eV_per_atom": -0.208, "energy_above_hull_meV_per_atom": 22, "cohesive_energy_eV_per_atom": 3.89, "band_gap_eV": 0.0, "states_at_fermi_level_per_eV_per_atom": 0.63, "unenhanced_sommerfeld_coefficient_mJ_per_K2_per_mol_of_atoms": 1.48, "density_g_per_cm3": 7.4, "volume_Å3_per_atom": 22.1, "magnetic_order": "none", "dimensions_of_bonding": 3, "is_polar": false, "nearest_neighbours_Å": {"Cu–Cu": 2.45, "Cu–Ag": 2.63, "La–Cu": 3.08}, "neighbours": {"La1": "8 Cu (2 at 3.15, 4 at 3.27 and 2 at 3.30 Å), 4 Ag at 3.24 Å and 2 La at 3.87 Å", "La2": "8 Cu at 3.08 to 3.37 Å, 4 Ag (2 at 3.20, 1 at 3.23 and 1 at 3.27 Å) and 2 La at 3.81 and 3.87 Å", "Cu1": "1 Cu at 2.45 Å, 2 Ag at 2.63 Å and 6 La (4 at 3.17, 1 at 3.30 and 1 at 3.37 Å)", "Cu2": "2 Cu at 2.48 Å, 1 Ag at 2.65 Å and 6 La at 3.08 to 3.27 Å", "Ag": "3 Cu (2 at 2.63 and 1 at 2.65 Å) and 6 La at 3.20 to 3.27 Å"}, "lowest_mixture_of_other_formulas": [{"formula": "LaCu2", "space_group": "P6/mmm", "share_of_atoms": 0.667, "formation_energy_eV_per_atom": -0.195, "structure_is_from": "the Materials Project"}, {"formula": "LaAg2", "space_group": "Imma", "share_of_atoms": 0.333, "formation_energy_eV_per_atom": -0.3, "structure_is_from": "the Materials Project"}], "energy_above_that_mixture_meV_per_atom": 22}, "notes_on_the_results": {"notes": ["DFT reaches this structure both by itself and after a learned potential has taken the relaxation's first steps. No distortion of lower symmetry was looked for, except any that an order of spins or orbitals brings, so the crystal may be unstable against one.", "The relaxed crystal is itself among the listed phases, one from Alexandria.", "No lower state came from starting with parallel or opposed spins."]}, "run_times": {"relaxation_and_ground_state": ["The learned potential PET-MAD, first guess at the structure, which DFT may not use (9 atoms): 24 s on 4 vCPUs (Intel Xeon).", "r²SCAN single point, 4 runs (9 atoms): from 12 s (180 k-points, light settings) to 15 s (192 k-points, light settings) on 4 vCPUs, summing to 57 s.", "r²SCAN single point, 9 runs: from 6 s (9 atoms, 180 k-points, spin-polarised, light settings) to 30 s (18 atoms, 90 k-points, spin-polarised, light settings) on 16 vCPUs (AMD EPYC), summing to 2.1 min.", "r²SCAN relaxation, 2 runs (9 atoms): 19 s (240 k-points, 7 steps) and 30 s (480 k-points, 5 steps) on 16 vCPUs (AMD EPYC).", "r²SCAN relaxation (9 atoms, 72 k-points, 4 steps): 17 s on 4 vCPUs (Intel Xeon).", "r²SCAN single point with band energies (9 atoms, 240 k-points, bands at 314 k-points): 20 s on 16 vCPUs (AMD EPYC).", "Together these used 59 vCPU-minutes."]}}